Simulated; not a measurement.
{"formula": "C18H12F4MnN2O6", "space_group": "P-1", "property": "surface energy and band edges", "of": {"face": "(1 0 -1)", "terminations": ["H, with CN (out of CNF) at 0.47 Å, CH (out of CH2O2F) at 1.00 Å, CH at 1.20 Å, C at 1.77 Å, C (out of CH) at 1.87 Å and 2 H at 2.24 Å beneath it as cut", "H (out of CH), with HO2F (out of CH2O2F) at 0.93 Å, F (out of CNF) at 1.45 Å, C at 1.77 Å and 2 C at 2.06 Å beneath it as cut"]}, "method": {"name": "r²SCAN+rVV10 on a slab, with HSE06 for the band edges that are marked so", "program": "dft", "known_error": "Magnets with a gap are untested, and on ten faces of other crystals ionisation energies were on average 0.8 eV too low in r²SCAN and 0.4 eV off in HSE06, and up to 1.7 and 1.1 too low."}, "notes": ["The slab was started in the crystal's magnetic order, and no other was tried at the face.", "Layers, chains or molecules can stay where the learned potential left them, with forces under the limit, so the outer atoms' moves are unsure.", "The moments are sizes, for each element's outermost atoms, however deep those lie. Each is within a sphere whose radius is about 0.4 of its atom's shortest bond, so a change in that bond at the face changes the value by that alone.", "The cut isn't flat, but goes round some atoms.", "The slab's two sides differ, so its energy and stress are their means, and any pair of numbers is in the order of the terminations.", "The slab's atoms weren't shaken in DFT, so any distortion that orders the orbitals at the face may have been missed. In our tests with a U on six faces whose ions have a choice of orbitals, shaking lowered two surface energies, by 12 and 23%.", "The slab is bare and stoichiometric. A learned potential (PET-OMat) chose its cut and starting positions, from which r²SCAN+rVV10 relaxed it, with its middle held. A reconstruction may have been missed.", "The remaining notes are on the crystal's structure and ground state.", "Without a U, the gap in r²SCAN+rVV10 of a compound with moments on an open d shell can be several times too narrow.", "r²SCAN+rVV10 can choose the wrong magnetic order, or give one to a crystal that really has none."], "caution": "Some of these results are doubtful; see the notes after them.", "structure": {"cell": {"a": 6.893, "b": 7.869, "c": 8.135, "alpha": 93.4, "beta": 109.57, "gamma": 87.85}, "sites": [["N", "2i", 0.0023, 0.1905, 0.8024], ["H", "2i", 0.128, 0.7692, 0.6283], ["H", "2i", 0.1245, 0.3757, 0.9958], ["H", "2i", 0.1276, 0.5972, 0.8002], ["H", "2i", 0.1264, 0.9723, 0.412], ["H", "2i", 0.3428, 0.868, 0.9012], ["H", "2i", 0.3866, 0.9336, 0.0928], ["Mn", "1a", 0, 0, 0], ["C", "2i", 0.0009, 0.436, 0.5632], ["C", "2i", 0.0695, 0.7289, 0.4917], ["C", "2i", 0.0677, 0.8454, 0.3702], ["C", "2i", 0.0703, 0.3484, 0.8561], ["C", "2i", 0.0717, 0.4731, 0.7437], ["C", "2i", 0.3676, 0.1977, 0.267], ["C", "2i", 0.4343, 0.3548, 0.3871], ["C", "2i", 0.4616, 0.3518, 0.5635], ["C", "2i", 0.4738, 0.5056, 0.3254], ["O", "2i", 0.1779, 0.1673, 0.2147], ["O", "2i", 0.285, 0.8703, 0.9959], ["O", "2i", 0.5049, 0.1115, 0.2307], ["F", "2i", 0.4258, 0.2083, 0.6282], ["F", "2i", 0.4511, 0.5137, 0.1561]], "relaxed_in": "r²SCAN+rVV10", "starting_structure": "a measured one from the Crystallography Open Database", "slab": {"atoms": 129, "thickness_A": 18.1, "surface_cell": {"a": 7.87, "b": 8.73, "gamma": 91.5}}}, "values": {"mean_surface_energy_J_per_m2": 0.25, "ionisation_energy_eV": [4.79, 5.21], "electron_affinity_eV": [3.53, 3.96], "ionisation_energy_hse06_eV": [6.03, 6.48], "electron_affinity_hse06_eV": [3.2, 3.65], "mean_tensile_surface_stress_averaged_over_directions_N_per_m": 0.1, "outer_atoms_move_out_from_slab_middle_A": [{"H": -0.56}, {"H": -0.15}], "moment_within_spheres_of_topmost_atoms_μB": [{"Mn": 4.21}, {"Mn": 4.13}], "their_moment_within_spheres_in_the_crystal_μB": [{"Mn": 4.23}, {"Mn": 4.23}]}, "ground_state": {"method": "r²SCAN+rVV10", "program": "dft", "energy_above_hull_meV_per_atom": 283, "magnetic_order": "ferromagnetic", "kind_of_order_is_decided_in_this_method": false}, "notes_on_the_results": {"notes": ["Relaxing moves H atoms by up to 1.6 Å, so the values are of a face that has rearranged, and may no longer end as it was cut.", "The cut breaks 1.5 N–Mn (2.27 Å) bonds per nm², besides 2.9 H···O (1.75 Å) hydrogen bonds, for the two new faces together.", "The remaining notes are on the crystal's structure and ground state.", "Its volume ends 10% smaller than in the measured structure from which it began. The calculation leaves out thermal and zero-point expansion.", "The magnetic order is undecided, since the lowest states are too close to rank with confidence."]}, "run_times": {"this_property": ["The learned potential PET-OMat, first guess at the structure, which DFT may not use (43 atoms): 23 s on 4 vCPUs (AMD EPYC).", "The learned potential PET-OMat, screening and relaxations of candidate slabs, 5 runs: from 14 s (at most 96 atoms) to 12 min (at most 200 atoms, 10 faces) on 16 vCPUs, summing to 32 min.", "r²SCAN+rVV10 relaxation in a fixed cell, 5 runs (spin-polarised, cell with vacuum): from 3.6 min (172 atoms, 4 k-points, 12 steps) to 6.1 min (129 atoms, 4 k-points, 20 steps) on 16 vCPUs (AMD EPYC), summing to 26 min.", "r²SCAN+rVV10 single point, 12 runs (spin-polarised): from 7 s (43 atoms, 30 k-points) to 2.6 min (215 atoms, 6 k-points, cell with vacuum) on 16 vCPUs (AMD EPYC), summing to 13 min.", "r²SCAN+rVV10 single point with band energies, 3 runs (spin-polarised): from 14 s (43 atoms, 3×3×3 k-mesh, bands at 1 k-point) to 5.7 min (129 atoms, 9 k-points, bands at 20 k-points, cell with vacuum) on 16 vCPUs, summing to 11 min.", "HSE06 single point with band energies (43 atoms, 3×3×3 k-mesh, bands at 6 k-points, spin-polarised): 2.8 min on 16 vCPUs (AMD EPYC).", "HSE06 single point, 2 runs (4 k-points, spin-polarised, cell with vacuum): 2.2 min (86 atoms) and 3.1 min (129 atoms) on 16 vCPUs (AMD EPYC).", "Together these used 24 vCPU-hours.", "These runs were for 3 cuts of its faces together."]}}